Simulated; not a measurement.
{"formula": "Rb3LiU3S8", "space_group": "R-3m", "property": "refractive index and optical absorption", "method": {"name": "r²SCAN+rVV10 by independent particles, moved to HSE06's gap, without excitons, local fields, phonons or spin–orbit coupling", "program": "dft", "known_error": "We have no test on magnets, and in our tests on 54 other crystals with direct gaps over 1.2 eV, it missed the refractive index measured below the gap by 3% on average."}, "notes": ["Spin–orbit coupling, which is left out, splits a partly filled f shell, and may change the gap and this spectrum markedly.", "The onsets share the error of HSE06's gap. We have no test on such magnets, and in our tests on four magnetic dioxides of actinides HSE06 missed the measured gap by 0.3 eV on average.", "Coordinates of k are in the reciprocal axes of the conventional cell.", "The remaining notes are on the crystal's structure and ground state.", "A partly filled 5f shell has several states in r²SCAN, and a calculation can end in one that is up to 0.1 eV per atom above the lowest, with another gap and another ranking of the magnetic orders.", "The ground state's moments on uranium are the spins alone, without the orbital moments that spin–orbit coupling brings. The real moments on uranium, and their order, may be quite different, or they may vanish.", "r²SCAN puts the filled 5f levels of uranium too high and the empty ones too low, so the real gap may be much wider than r²SCAN's.", "r²SCAN+rVV10 can choose the wrong magnetic order, or give one to a crystal that really has none."], "caution": "Some of these results are doubtful; see the notes after them.", "values": {"refractive_index_at_long_wavelengths": 2.26, "electronic_permittivity": 5.13, "refractive_index_at_589_nm": 2.64, "refractive_index_at_589_nm_by_polarisation": {"across c": 2.88, "along c": 2.05}, "birefringence_at_long_wavelengths": 0.401, "birefringence_at_589_nm": 0.836, "abbe_number": null, "onset_of_direct_absorption_at_1_per_μm_eV": 2.4, "onset_above_band_gap_eV": 0.03, "onset_of_direct_absorption_at_10_per_μm_eV": 2.46, "direct_absorption_at_589_nm_per_μm": 0, "efficiency_of_an_ideal_solar_cell_0.5_μm_thick_by_direct_absorption_percent": 14.2}, "structure": {"cell": {"a": 8.057, "c": 22.827}, "sites": [["Rb", "9d", 0.5, 0, 0.5], ["Li", "3a", 0, 0, 0], ["U", "9e", 0.5, 0, 0], ["S", "6c", 0, 0, 0.268], ["S", "18h", 0.1604, 0.8396, 0.6045]], "relaxed_in": "r²SCAN+rVV10", "starting_structure": "a calculated one from the Alexandria database"}, "ground_state": {"method": "r²SCAN+rVV10", "program": "dft", "energy_above_hull_meV_per_atom": 36, "magnetic_order": "ferromagnetic", "kind_of_order_is_decided_in_this_method": false}, "notes_on_the_results": {"notes": ["Every transition is moved up by 1.80 eV, which makes the least direct gap 2.39 eV, as in HSE06. The band gap in HSE06 is 2.36 eV, and without phonons nothing is absorbed between the two.", "The transition across r²SCAN+rVV10's least direct gap, at a point near k = (0.25, 0.38, 1), is forbidden or nearly so: its Kane energy 2|p|²/m is under 0.01 eV. No transition at that point up to 3.0 eV higher has a mean Kane energy of 1 eV. But absorption is strong just above that gap, so the transition across the least direct gap doesn't describe the edge.", "Some polarisation reaches 1 per μm at 2.39 eV, and at 2.97 eV all of them do, a spread of 0.58 eV. By axis, it is first reached at 2.39 eV across c and 2.97 eV along c.", "Up to 9 eV, the mean ε₂, smoothed by 0.1 eV, has peaks of 8.5 at 2.6 eV, 1.5 at 4.3 eV and 5.7 at 5.6 eV.", "The mean index rises by 1.4565 from 656 to 486 nm, for an Abbe number of 1.1, which doesn't count, since the crystal absorbs at or near those wavelengths.", "Sunlight (AM1.5G) offers 8.0 mA/cm² above the band gap of 2.36 eV, of which a film 500 nm thick on a mirror, with no reflection at its front, absorbs 7.5. With only the radiative loss of a perfect absorber with that gap, a film's efficiency would be 14.2%. That is as uncertain as the absorption near the edge.", "The shift exceeds the gap that it corrects, so the strength of the absorption near the edge is uncertain. Where that absorption is strong, the index is uncertain too, even at long wavelengths. In a magnet one shift for all transitions is crude, and those within an ion's own shell, which colour many such crystals, are missing. With uranium, spin–orbit coupling could lower the edge by anything from almost nothing to about 1.2 eV, and no value from this spectrum is corrected for that. If p, d or f levels of uranium form a band edge, spin–orbit coupling mixes them, which can brighten a weak or forbidden transition, though not one that parity forbids, and can shrink the spread between polarisations. r²SCAN+rVV10 misplaces the f levels of uranium, so the transitions from or to them are unreliable.", "The remaining notes are on the crystal's structure and ground state.", "The magnetic order is undecided, since the lowest states are too close to rank with confidence."]}, "run_times": {"this_property": ["HSE06 single point with band energies, 2 runs (15 atoms, 16 k-points, bands at 4 k-points, spin-polarised): 5.8 to 8.1 min each on 16 vCPUs (Intel Xeon).", "PBEsol+U single point, 2 runs (15 atoms, 2×2×2 k-mesh, spin-polarised): 27 to 75 s each on 4 vCPUs (Intel Xeon).", "PBEsol+U search for the lowest filling of the orbitals (15 atoms, 2×2×2 k-mesh, spin-polarised, light settings): 7.3 min on 4 vCPUs (Intel Xeon).", "r²SCAN+rVV10 single point with independent-particle optics, 2 runs (15 atoms, 100 k-points, spin-polarised): 72 s (1 k-point for the optics, 60 empty bands) and 2.9 min (112 empty bands, k·p interpolation between the k-points) on 16 vCPUs.", "Together these used 5.4 vCPU-hours."]}}